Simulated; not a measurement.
{"formula": "Ta2OCl8", "space_group": "C2/m", "property": "relaxed structure and formation energy", "method": {"name": "r²SCAN+rVV10", "program": "dft", "known_error": "On crystals of molecules or chains in our tests, it missed measured formation enthalpies by 0.07 eV per atom and volumes by 3% on average. Its competing phases and elements may have used any of our builds. Put on one zero, their energies agreed within 0.13 meV per atom in nine of ten, but about one magnetic run in fifty ended in another state."}, "notes": ["The values with spin–orbit coupling rest on a further run, with no atom moved. All the others leave it out.", "The hull is built from a list of measured and predicted phases of these elements, in the same method. Most of those were relaxed by a learned potential and then loosely by DFT, which in a few left the potential's cell as it was.", "In our tests the cohesive energies of 22 transition metals missed by 0.4 eV per atom on average, and a compound carries its elements' errors in proportion.", "The cohesive energy is relative to free atoms, and not to free molecules.", "A label such as Cl1 counts that element's sites, in the structure's order.", "The formation energy is relative to bcc Ta, O₂ molecules and Cl₂ molecules.", "Our list of phases has no other structure of this formula, so none was compared.", "In a crystal of molecules, the gap in r²SCAN+rVV10 was typically 35 to 45% narrower than by G₀W₀ in our tests."], "values": {"formation_energy_eV_per_atom": -1.774, "energy_above_hull_meV_per_atom": 75, "cohesive_energy_eV_per_atom": 4.5, "band_gap_eV": 3.22, "gap_is_direct": false, "least_direct_gap_eV": 3.33, "density_g_per_cm3": 3.34, "volume_Å3_per_atom": 29.9, "magnetic_order": "none", "formation_energy_with_spin_orbit_eV_per_atom": -1.772, "band_gap_with_spin_orbit_eV": 3.16, "least_direct_gap_with_spin_orbit_eV": 3.25, "dimensions_of_bonding": 0, "is_polar": false, "nearest_neighbours_Å": {"Ta–O": 1.9, "Ta–Cl": 2.26}, "neighbours": {"Ta": "1 O at 1.90 Å and 4 Cl (1 at 2.26, 2 at 2.27 and 1 at 2.34 Å) [TaOCl₄ trigonal bipyramid]", "O": "2 Ta at 1.90 Å (180° apart)", "Cl1": "1 Ta at 2.34 Å", "Cl2": "1 Ta at 2.26 Å", "Cl3": "1 Ta at 2.27 Å"}, "shortest_distances_of_other_pairs_Å": {"Ta–Ta": 3.81}, "lowest_mixture_of_other_formulas": [{"formula": "TaCl5", "space_group": "C2/m", "share_of_atoms": 0.545, "formation_energy_eV_per_atom": -1.654, "structure_is_from": "the Materials Project"}, {"formula": "TaOCl3", "space_group": "P4_2/mnm", "share_of_atoms": 0.455, "formation_energy_eV_per_atom": -2.084, "structure_is_from": "the Materials Project"}], "energy_above_that_mixture_meV_per_atom": 75}, "structure": {"cell": {"a": 8.406, "b": 10.267, "c": 7.793, "beta": 102.01}, "sites": [["Ta", "4i", 0.1291, 0, 0.2316], ["O", "2a", 0, 0, 0], ["Cl", "4i", 0.2801, 0, 0.5199], ["Cl", "4i", 0.3562, 0, 0.1187], ["Cl", "8j", 0.0182, 0.1958, 0.2764]], "relaxed_in": "r²SCAN+rVV10", "before_relaxation": {"source": "a calculated one from the Alexandria database", "space_group": "C2/m", "cell": {"a": 9.309, "b": 11.05, "c": 8.234, "beta": 105.01}, "sites": [["Ta", "4i", 0.1307, 0, 0.2244], ["O", "2a", 0, 0, 0], ["Cl", "4i", 0.2751, 0, 0.5034], ["Cl", "4i", 0.334, 0, 0.1192], ["Cl", "8j", 0.0311, 0.1828, 0.2684]]}}, "notes_on_the_results": {"notes": ["DFT reaches this structure both by itself and after a learned potential has taken the relaxation's first steps. No distortion of lower symmetry was looked for, except any that an order of spins or orbitals brings, so the crystal may be unstable against one.", "Through its 1 O and 4 Cl, Ta shares a corner with 1 Ta (Ta–O–Ta 180°).", "The strongest bonds, judged by their lengths, form separate Ta₂OCl₈ groups, and the shortest contact between those is Cl–Cl at 3.34 Å.", "No moments survive from a start with parallel spins.", "The band gap is indirect, from the zone-boundary point k = (0, 0, 0.5) to the zone-boundary point k = (0, 1, 0). The least direct gap lies at a point near k = (0.51, 0, 0.39). Here k is in the reciprocal axes of the conventional cell."]}, "run_times": {"relaxation_and_ground_state": ["The learned potential PET-MAD, first guess at the structure, which DFT may not use (11 atoms): 9 s on 4 vCPUs (AMD EPYC).", "r²SCAN+rVV10 single point, 3 runs (11 atoms): from 9 s (18 k-points) to 23 s (24 k-points, spin-polarised) on 4 vCPUs (Intel Xeon), summing to 54 s.", "r²SCAN+rVV10 relaxation, 3 runs (11 atoms): from 10 s (18 k-points, 7 steps) to 21 s (30 k-points, 9 steps) on 16 vCPUs (Intel Xeon), summing to 50 s.", "r²SCAN+rVV10 relaxation (11 atoms, 18 k-points, 2 steps): 11 s on 4 vCPUs (Intel Xeon).", "r²SCAN+rVV10 single point with band energies, 2 runs (11 atoms, 32 k-points): 10 s (bands at 86 k-points) and 15 s (bands at 44 k-points) on 16 vCPUs (Intel Xeon).", "r²SCAN+rVV10 single point with band energies (11 atoms, 32 k-points, bands at 20 k-points): 13 s on 4 vCPUs (Intel Xeon).", "r²SCAN+rVV10+SOC single point with band energies (11 atoms, 18 k-points, bands at 12 k-points): 12 s on 16 vCPUs (Intel Xeon).", "Together these used 29 vCPU-minutes."]}}